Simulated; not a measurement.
{"material": "amorphous In₅₃Ga₂₁Zn₁₆Sn₁₀ oxide", "nominal_atomic_percent": {"Ga": 8.5, "In": 21.46, "O": 59.51, "Sn": 4.05, "Zn": 6.48}, "how_its_cells_were_made": "The learned potential PET-MAD-S 1.6 cooled 6 melts of about 100 atoms (starting temperature 3000 to 3600 K) at 66 to 200 K/ps, with its pressure corrected to DFT's, to 45% of their starting temperature, and then to 300 K in a few ps. VASP, in r²SCAN+rVV10 without spin, then relaxed each glass's atoms and volume at 0 K. Springs kept the hot anions from pairing. So fast a quench leaves more disorder than a real glass has, and the composition may really crystallise or unmix.", "cell": "Number 4 of 6. One cell's values scatter about the glass's.", "atoms_in_the_cell": {"Ga": 8, "In": 22, "O": 60, "Sn": 4, "Zn": 7}, "structure": {"method": "A learned potential's quench, last relaxed in r²SCAN+rVV10 by our DFT code.", "cubic_cell_side_angstrom": 10.861, "positions_angstrom": {"Ga": [[2.47, 6.48, 3.28], [10.16, 9.89, 0.21], [2.63, 1.36, 9.97], [5.22, 7.46, 2.01], [4.16, 1.25, 1.71], [6.75, 5.4, 9.35], [4.33, 7.75, 5.24], [6.42, 3.03, 3.78]], "In": [[3.62, 3.91, 4.45], [5.32, 10.46, 7.09], [2.67, 1.83, 6.75], [1.53, 6.86, 6.2], [9.36, 4.27, 10.38], [1.46, 0.84, 4.0], [0.24, 8.6, 2.7], [5.62, 2.51, 8.86], [9.76, 6.05, 3.8], [10.34, 10.08, 6.07], [4.39, 5.26, 7.37], [7.27, 5.24, 6.08], [0.72, 6.88, 0.13], [2.05, 9.54, 7.9], [10.73, 3.55, 5.83], [9.91, 6.94, 8.15], [5.45, 9.88, 10.18], [8.28, 7.79, 0.92], [1.66, 4.43, 8.87], [2.69, 9.27, 0.78], [1.44, 3.54, 1.41], [8.15, 1.63, 6.09]], "O": [[6.78, 1.37, 4.51], [5.81, 4.45, 4.73], [1.19, 2.62, 10.18], [2.18, 5.19, 0.09], [0.8, 7.07, 4.16], [6.31, 4.31, 7.87], [2.65, 4.72, 2.72], [10.78, 5.56, 9.52], [3.63, 0.19, 0.19], [7.3, 9.43, 0.12], [0.86, 10.0, 1.17], [9.85, 1.68, 4.68], [10.01, 6.81, 1.86], [1.99, 8.24, 9.85], [4.54, 8.34, 0.53], [1.89, 7.52, 1.77], [8.47, 9.87, 5.09], [3.81, 3.54, 6.49], [4.01, 7.67, 3.38], [2.92, 8.46, 6.21], [7.91, 5.78, 10.84], [5.56, 6.82, 6.36], [5.32, 6.57, 9.15], [6.94, 7.62, 2.59], [0.66, 1.9, 2.38], [8.31, 6.75, 5.03], [5.68, 0.17, 2.1], [7.93, 6.39, 8.06], [4.12, 9.38, 8.55], [9.95, 8.16, 10.24], [1.42, 0.12, 6.39], [1.84, 2.65, 4.95], [9.11, 2.88, 8.99], [2.57, 6.15, 8.0], [9.49, 0.6, 7.44], [5.6, 9.3, 5.03], [6.8, 9.51, 8.22], [3.8, 1.38, 8.52], [4.17, 0.64, 5.75], [5.16, 5.64, 1.51], [9.3, 9.42, 1.88], [10.58, 4.23, 3.86], [6.37, 0.96, 10.17], [8.6, 3.66, 6.0], [10.82, 5.58, 6.67], [7.79, 3.77, 2.77], [3.24, 0.16, 3.03], [1.3, 0.22, 9.19], [6.07, 3.94, 10.56], [4.72, 2.44, 3.21], [6.66, 1.24, 7.49], [9.45, 0.39, 10.13], [3.45, 2.69, 0.74], [0.85, 2.85, 7.6], [0.2, 8.43, 7.23], [8.62, 1.19, 2.14], [10.22, 3.94, 1.27], [3.8, 4.01, 9.16], [0.17, 10.09, 4.08], [3.15, 5.98, 5.08]], "Sn": [[9.66, 2.71, 2.83], [5.11, 0.23, 4.05], [4.13, 4.54, 0.2], [10.62, 1.56, 8.91]], "Zn": [[7.88, 0.2, 8.9], [7.38, 0.39, 0.97], [3.63, 7.46, 9.28], [7.37, 8.38, 4.44], [6.46, 7.73, 7.85], [6.92, 4.76, 1.41], [9.04, 10.71, 3.44]]}}, "density": {"method": "The volume that VASP's r²SCAN+rVV10 gave after the learned potential's quench.", "known_error": "It was 4% from the measured density (root mean square) in 45 oxide glasses and dense films.", "g_per_cm3": 6.45}, "thermal_conductivity": {"method": "Calculated by the harmonic theory of Allen and Feldman, in r²SCAN+rVV10 without spin, by our plane-wave PAW DFT code. That relaxed the cell's atoms again at its volume, to 0.003 eV/Å, and found its force constants by perturbation theory, at 500 eV and Γ. They were interpolated to 4×4×4 wavevectors, with the long-ranged forces of the Born charges. A mode's diffusivity sums its couplings to the others by the heat flux, and we gave that sum's delta function a Gaussian's standard deviation of 1 meV, which is four spacings of the lower half of the modes. The modes have Bose–Einstein statistics, and the structure is frozen at every temperature. Anharmonicity, the long free paths of sound waves, any electrons' heat and a film's interfaces are left out.", "known_error": "It usually reads low, and it failed its check on films. For about 55 bulk oxide glasses at room temperature, it gave a median 0.8 of the measured value, and 0.65 to 1.1 for eight in ten. About a quarter of those were measured as diffusivities, which we multiplied by our own heat capacities. For 19 oxide and nitride films the median was 0.8 too, but that range was 0.5 to 1.6, and it predicted the changes between one laboratory's films no better than assuming none. In–Zn and In–Ga–Zn oxides read 0.45 to 0.75, and no oxide of Hf or Zr could be checked. Other temperatures are nearly unchecked, and the cold values can be much lower still, as Si₃N₄'s was at 100 K.", "at_300_k_w_per_m_k": 0.818, "along_x_y_and_z_at_300_k_w_per_m_k": [0.815, 0.783, 0.854], "by_temperature_w_per_m_k": {"100 K": 0.456, "150 K": 0.601, "200 K": 0.701, "250 K": 0.77, "300 K": 0.818, "400 K": 0.874, "500 K": 0.905, "600 K": 0.923}}, "dielectric_response": {"method": "Perturbation theory in r²SCAN+rVV10 by our DFT code, on a shifted 2×2×2 mesh, with the ions' part from the harmonic modes at Γ. One soft mode can dominate that part in a cell.", "known_error": "These weren't themselves checked against measurements. In 356 oxide cells both constants were a median 2% above those of a method in VASP, whose static constant erred by about 25% against measured oxides. That one was 1.6 to 1.8 times too high for five of nine films with much La or Zr, and only 0.4 to 0.6 of the four highest measured constants, those of Nb₂O₅, SrTa₂O₆, LaLuO₃ and a bismuth borate.", "electronic_dielectric_constant": 4.32, "static_dielectric_constant": 14.9, "mean_born_charges_e": {"Ga": 2.95, "In": 3.26, "O": -2.11, "Sn": 3.97, "Zn": 2.17}}, "notes_on_the_results": {"remarks": ["1 of the 6 melts showed Bragg peaks at first, and ended amorphous only when cooled again, faster."]}, "run_times": ["r²SCAN+rVV10 relaxation, perturbation theory with a field and Allen–Feldman sums in our DFT code (101 atoms): 722 s on 16 vCPUs (AMD EPYC)."]}